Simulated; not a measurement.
{"property": "capture of carriers at a defect's level", "host": "Hf₀.₅Zr₀.₅O₂ in hafnia's polar orthorhombic form, with Hf and Zr in alternate (001) planes", "formula": "HfZrO4", "space_group": "Pc", "defect": "C on a site of O next to N on a site of O", "symbol": "C_O–N_O", "level": "(+3/+2)", "lies_on": "site 2 of O's 4 kinds (2 Hf and 1 Zr at a mean 2.11 Å in the crystal) and site 3 of O's 4 kinds (2 Hf and 2 Zr at a mean 2.19 Å in the crystal)", "method": "Every value is calculated by DFT, and not measured, in our plane-wave PAW DFT code. Each is under its method's name: the screened hybrid HSE06; DD-r²SCAN, which is r²SCAN with a share of 1/ε∞ = 0.205 of unscreened exact exchange; the middle-range hybrid HISS; or plain r²SCAN, whose gap is too narrow. The cell has 144 sites, on r²SCAN's lattice, with one mean-value k-point and smooth cutoffs centred on 510 eV (HSE06 and HISS) and 540 eV (DD-r²SCAN and r²SCAN). Each charge's start came from a search of many sites, shapes and spins in r²SCAN and HSE06, on an earlier build. HSE06 relaxed those starts. To find two states that a downhill path joins, one charge's structure is then given the other charge and relaxed. Each method relaxed both states at those spins, and followed each along the line through the minima, with closed shells kept unpolarised. Lower electronic states were searched for at both minima's structures, and not at the other points. The points take a looser SCF tolerance than the default, which moved a test's energy by under 0.2 meV. Where the carrier leaves its orbital on the defect, the difference of the two curves is extended as a straight line. Levels have Kumagai and Oba's correction (Phys. Rev. B 89, 195205), and count from that method's own band edges. The ions beyond the cell are added, as a second vibration that a point charge displaces, to the relaxation energies, Huang–Rhys factors, light, barriers and cross-sections. Cross-sections follow Alkauskas, Yan and Van de Walle (Phys. Rev. B 90, 075202), on each method's anharmonic curves. All take HSE06's electron–phonon coupling with the bands within 26 meV of the edge, uncorrected for the cell's charge, and a point charge's Sommerfeld factor at HSE06's harmonic mean mass. That analysis is by our own code. There is no spin–orbit coupling, dispersion term, vibrational entropy or narrowing of the gap by vibrations.", "lab_check": {"result": "This kind missed most of the marks that were set before it was compared with measurements. Only its levels passed. The figures are HSE06's, mostly for Si, Ge and GaN, and no gate oxide or silicon nitride was checked.", "levels": "Passed in HSE06 and DD-r²SCAN, and missed in the other two. 55 of 57 were found, and missed by 0.13 eV on average (10% of the gap), and by up to 0.67. DD-r²SCAN's missed by 0.13, HISS's by 0.18 and r²SCAN's by 0.28. Differences within a host missed by 0.14 eV, which is 90% of their mean size, though those over 0.2 eV had the right sign in 93% of pairs. The only three in oxides (Ga₂O₃ and ZnO) were all about 0.4 eV too shallow (34 to 71% of their depth). HSE06's gaps of GaN and AlN are 8% too narrow, and the other hybrids' 5 to 16% too wide. Oxides' gaps may be further off.", "relaxation_energies": "Missed. 20 were too large by 0.17 eV on average (53% of the measured mean), as an offset and not a factor, and the other hybrids' were larger still. In GaN about 0.07 eV of that comes from how the measured ones are defined. Changes within a host were good to 28%, and those over 0.1 eV had the right sign in 96% of pairs. Ten phonon energies were 37% too low, largely as they leave out the ions beyond the cell.", "light": "Missed. All 16 energies were too low, by 0.45 eV on average (17%; DD-r²SCAN's missed by 12% and HISS's by 11%) and by up to 1.3 in ZnO, though changes over 0.2 eV within a host all had the right sign. Ten widths in GaN were within 11% on average, but their order was unreliable.", "cross_sections": "Missed badly. 30 of 44 got a value. The 16 that release under three times their relaxation energy were off by a median factor of 10, and by up to 10⁵. The other 14 were off by a median factor of about 6,000, and by up to 10¹⁰ or more, nearly all too low, as were all 7 at attractive centres.", "barriers": "Missed. The cross-sections' own had a value for only 11, which missed by 0.02 eV on average, or as much as their size. Of the 16 classical barriers on the curves, 8 were under 0.1 eV, and the rest were 0.12 to 2.3 eV. So a high barrier or a small cross-section here doesn't show that the real capture is slow."}, "known_error": "A random sample, of 69 levels of 25 defects, was repeated in HSE06 in a cell about twice as large, at one k-point. In gaps over 2 eV the levels moved by 0.3% of the gap on average, the relaxation energies by 1.5% of their mean and the barriers by 5% of theirs. In narrower gaps those were 1.3%, 7% and 27%, the last mostly in a few cases. Cross-sections typically moved under twofold, but at worst by over 10⁵ (in Ge). By the later, fuller set of those repeats, about one in nine distances between the minima, and one in seven Huang–Rhys factors, moved by 10% or more. Searching 26 crossings in all coordinates changed their barriers by about 20% of their mean, and lowered 5 by over 0.1 eV. In a small cell, VASP's HSE06 repeated 172 sums of the two relaxation energies to 0.3% of their mean in the wider gaps, and to 0.5% in the narrower. In one more it ended in another electronic state, and was 55% higher. A barrier that rests on an extended curve is rough. Searching 61 defects again, with three times the random moves, found a lower state at 7 of their 183 stable charges (4%).", "definitions": "Q is the mass-weighted distance along the straight line from the higher charge's minimum (x = 0) to the lower's (x = 1). A charge's relaxation energy is its energy at the other's structure above its own minimum. Its phonon energy is from the cell's curvature along Q about that minimum, and its Huang–Rhys factor counts the phonons in its relaxation. A barrier on the curves is the least classical energy at which the two states meet, with the carrier at its band's edge. Tunnelling or a crossing off the line can make a real activation energy far lower, and a repulsive centre's field adds to it. Marcus's is (released − λ)²/4λ, for the mean relaxation energy λ, where the two are within twofold. A capture is inverted if it releases more than the final charge's relaxation energy. Light's energies are vertical ones, between the level and that band's edge. They're given where they lie in the gap and both charges keep the carrier on the defect, and don't show that it glows. A width is at half height, for a Gaussian. It takes one vibration along the line for all those in the cell, and so is narrower than they would give wherever soft and stiff ones both take part. A cross-section is for direct capture by many phonons alone, into one final structure, and is the coefficient over √(3kT/m), with the density-of-states mass. It leaves out capture through excited or hydrogen-like states, other vibrations, Auger capture and light, so a real one can be far larger. The carrier is taken to be in its band, though many oxides trap holes by themselves. A host's atom between the sites, with an empty site beside it, has sometimes just swung aside by about 1 Å, with its bonds whole. A small v is a vacancy.", "notes_with_values_in_HSE06_unless_they_name_another_method": ["In this host HSE06 traps a hole with no defect, about 0.35 eV from its band's edge. So a defect binds one only by as much as its level is deeper than that.", "Some of these results are doubtful; see the notes after them."], "band_gap_eV": {"HSE06": 5.62, "DD-r²SCAN": 6.33, "HISS": 6.49, "r²SCAN": 4.47}, "level_above_valence_band_eV": {"HSE06": 3.52, "DD-r²SCAN": 3.85, "HISS": 4.12, "r²SCAN": 2.69}, "distance_between_the_minima_u½Å": {"HSE06": 2.26, "DD-r²SCAN": 2.26, "HISS": 2.25, "r²SCAN": 2.23}, "longest_move_of_an_atom_Å": {"HSE06": 0.17, "DD-r²SCAN": 0.17, "HISS": 0.17, "r²SCAN": 0.17}, "part_of_each_relaxation_energy_from_ions_beyond_the_cell_eV": 0.29, "states": [{"charge": 3, "net_spin_μB": 0, "structure_in_HSE06": "One C lies between the sites, with 1 N at 1.30 Å, 1 O at 1.35 Å, 2 Hf at 2.31 to 2.58 Å and 1 Zr at 2.50 Å. One N lies 0.45 Å from a 4-fold site of O, with 1 C at 1.30 Å, 2 Hf at 2.22 to 2.47 Å, 6 O at 2.26 to 2.81 Å and 2 Zr at 2.26 to 2.64 Å. A 3-fold site of O is empty, 1.39 Å from the C and 2.37 Å from the N. Those two atoms are 1.30 Å apart.", "relaxation_energy_eV": {"HSE06": 1.31, "DD-r²SCAN": 1.37, "HISS": 1.44, "r²SCAN": 1.22}, "phonon_energy_meV": {"HSE06": 40, "DD-r²SCAN": 41, "HISS": 42, "r²SCAN": 39}, "Huang_Rhys_factor": {"HSE06": 29.0, "DD-r²SCAN": 30.0, "HISS": 31.0, "r²SCAN": 28.0}}, {"charge": 2, "net_spin_μB": 1, "structure_in_HSE06": "One C lies between the sites, with 1 N at 1.40 Å, 1 O at 1.42 Å, 2 Hf at 2.24 to 2.63 Å and 1 Zr at 2.36 Å. One N lies on a 4-fold site of O, with 1 C at 1.40 Å, 2 Hf at 2.22 to 2.28 Å, 2 Zr at 2.23 to 2.48 Å and 6 O at 2.35 to 2.78 Å. A 3-fold site of O is empty, 1.34 Å from the C and 2.53 Å from the N. Those two atoms are 1.40 Å apart.", "relaxation_energy_eV": {"HSE06": 1.13, "DD-r²SCAN": 1.18, "HISS": 1.25, "r²SCAN": 1.05}, "phonon_energy_meV": {"HSE06": 40, "DD-r²SCAN": 41, "HISS": 43, "r²SCAN": 39}, "Huang_Rhys_factor": {"HSE06": 24.0, "DD-r²SCAN": 25.0, "HISS": 26.0, "r²SCAN": 23.0}}], "electron_capture": {"reaction": "C_O–N_O(+3) + e⁻ → C_O–N_O(+2)", "centre": "attractive", "energy_released_eV": {"HSE06": 2.1, "DD-r²SCAN": 2.48, "HISS": 2.38, "r²SCAN": 1.78}, "barrier_rests_on_an_extended_curve_in": "HSE06, DD-r²SCAN and HISS", "Marcus's_barrier_eV": {"HSE06": 0.16, "DD-r²SCAN": 0.29, "HISS": 0.2, "r²SCAN": 0.09}, "emitted_light_eV": {"HSE06": 0.97, "DD-r²SCAN": 1.3, "HISS": 1.13, "r²SCAN": 0.73}, "its_width_at_0_K_eV": {"HSE06": 0.51, "DD-r²SCAN": 0.52, "HISS": 0.54, "r²SCAN": 0.49}, "absorbed_light_that_frees_the_carrier_eV": {"HSE06": 3.41, "DD-r²SCAN": 3.85, "HISS": 3.82, "r²SCAN": 3.01}, "doubts_on_the_cross_section": "An attractive centre often captures much faster through its hydrogen-like states.", "direct_multiphonon_cross_section_at_300_K_cm²": {"HSE06": 1.5e-16, "DD-r²SCAN": 1.9e-18, "HISS": 3e-17, "r²SCAN": 1.8e-15}, "its_range_among_the_hybrids_in_decades": 1.9, "in_HSE06": {"coupling_eV_per_u½Å": 0.016, "coupling_taken_at": "C_O–N_O(+2)", "Sommerfeld_factor_at_300_K": 28.0, "coefficient_at_300_K_cm³_per_s": 1.3e-09, "cross_section_cm²": {"150 K": 1.2e-16, "450 K": 2.7e-16}, "its_activation_energy_near_300_K_eV": 0.03}}, "hole_capture": {"reaction": "C_O–N_O(+2) + h⁺ → C_O–N_O(+3)", "centre": "repulsive", "energy_released_eV": {"HSE06": 3.52, "DD-r²SCAN": 3.85, "HISS": 4.12, "r²SCAN": 2.69}, "Marcus's_barrier_eV": {"HSE06": 1.09, "DD-r²SCAN": 1.3, "HISS": 1.43, "r²SCAN": 0.53}, "emitted_light_eV": {"HSE06": 2.21, "DD-r²SCAN": 2.48, "HISS": 2.68, "r²SCAN": 1.46}, "its_width_at_0_K_eV": {"HSE06": 0.61, "DD-r²SCAN": 0.63, "HISS": 0.65, "r²SCAN": 0.59}, "absorbed_light_that_frees_the_carrier_eV": {"HSE06": 4.65, "DD-r²SCAN": 5.03, "HISS": 5.36, "r²SCAN": 3.74}, "direct_multiphonon_cross_section_at_300_K_cm²": {"HSE06": "under 1e-24", "DD-r²SCAN": "under 1e-24", "HISS": "under 1e-24", "r²SCAN": 3.1e-22}, "in_HSE06": {"coupling_eV_per_u½Å": 0.029, "coupling_taken_at": "C_O–N_O(+3)", "Sommerfeld_factor_at_300_K": 0.00048}}, "agreement_between_methods": {"the_level_lies": {"in the gap's upper half": "HSE06, DD-r²SCAN, HISS and r²SCAN"}, "the_lower_barrier_on_the_curves_is": {"the electron's": "HSE06, DD-r²SCAN, HISS and r²SCAN"}, "the_electron's_capture_is": {"inverted": "HSE06, DD-r²SCAN, HISS and r²SCAN"}, "the_hole's_capture_is": {"inverted": "HSE06, DD-r²SCAN, HISS and r²SCAN"}, "range_of_λ_among_the_hybrids_as_percent_of_its_mean": 10}, "atoms_in_HSE06": {"orbital_that_takes_the_carrier": "By Löwdin's projections at x = 0.5 and one k-point, which can make like atoms differ, it has 37% on C1 (mostly p), 16% on N1 (mostly p), 7% on Hf1 (mostly d), 6% on O1 (mostly p), 6% on Hf3 (mostly d) and 6% on Zr2 (mostly d), and 1% on the half of the atoms that is furthest from the defect.", "bonds_and_near_distances_that_change_most_Å_from_+3_to_+2": ["Hf3–N1 2.465 → 2.277", "Zr3–N1 2.638 → 2.478", "Zr1–C1 2.497 → 2.365", "C1–N1 1.299 → 1.399", "O1–C1 1.350 → 1.423", "Hf1–C1 2.312 → 2.243"], "columns": "atom | place at x = 0, in Å from the defect's middle | move to x = 1, in Å | moments at x = 0 and 1, in μB | Bader charges likewise", "nearest_atoms": ["C1 | -0.40 0.05 0.14 | 0.10 -0.01 -0.12 | 0.00 0.38 | 0.81 0.20", "N1 | -0.13 -1.14 -0.30 | -0.01 -0.17 0.01 | 0.00 0.16 | -1.59 -1.53", "O1 | -1.68 0.47 0.07 | 0.01 -0.04 0.05 | 0.00 0.09 | -1.30 -1.28", "Hf1 | 1.61 -0.71 1.00 | -0.04 -0.01 -0.02 | 0.00 0.07 | 2.68 2.66", "Zr1 | -1.62 -0.64 -1.93 | 0.06 0.02 0.05 | 0.00 0.07 | 2.68 2.67", "O2 | -0.12 3.24 -0.37 | -0.02 0.01 0.00 | 0.00 0.00 | -1.40 -1.40", "Zr2 | 1.15 2.16 -1.80 | -0.04 -0.05 0.03 | 0.00 0.04 | 2.72 2.71", "Hf3 | -1.23 -2.97 0.92 | 0.03 0.05 -0.02 | 0.00 0.05 | 2.78 2.75", "O3 | 0.08 -1.64 2.19 | -0.01 0.01 0.04 | 0.00 0.01 | -1.38 -1.38", "O4 | 3.02 0.49 0.12 | 0.01 -0.02 0.00 | 0.00 0.00 | -1.39 -1.39", "Zr3 | 1.15 -2.99 -1.68 | -0.03 0.04 0.02 | 0.00 0.01 | 2.74 2.74", "O5 | 0.03 -1.62 -2.92 | 0.01 0.01 -0.04 | 0.00 0.01 | -1.38 -1.38", "O6 | -2.78 -1.83 -0.44 | -0.02 -0.01 0.01 | 0.00 0.00 | -1.40 -1.39"]}, "curves_in_HSE06": {"columns": "x | Q in u½Å | the cell's energy in eV above its own minimum, of C_O–N_O(+3) | of C_O–N_O(+2). Brackets mark a point that the curve leaves out, as one charge's electrons are changing their state there or before it, and a dash one that wasn't obtained.", "points": ["-1.80 | -4.06 | 2.573 | –", "-1.27 | -2.88 | 1.375 | –", "-0.81 | -1.82 | 0.582 | (2.194)", "-0.38 | -0.85 | 0.132 | 1.449", "0.00 | 0.00 | 0.000 | 0.841", "0.25 | 0.56 | 0.062 | 0.498", "0.50 | 1.13 | 0.251 | 0.232", "0.75 | 1.69 | 0.571 | 0.060", "1.00 | 2.26 | 1.025 | 0.000", "1.39 | 3.13 | 1.984 | 0.152", "1.76 | 3.97 | 3.204 | 0.609", "2.14 | 4.84 | 4.711 | 1.404", "2.54 | 5.74 | 6.502 | 2.601"]}, "host_crystal": {"primitive_cell_Å": ["0.0000 5.0511 0.0000", "-0.0077 0.0000 5.0781", "5.2654 0.0000 -0.0080"], "supercell_matrix": [[-2, 1, -1], [1, -2, -1], [-1, -2, 1]], "nearest_image_Å": 12.5, "means_over_directions_in_r²SCAN": {"optical_permittivity": 4.88, "static_permittivity": 23.6, "mean_longitudinal_optical_phonon_meV": 83}, "masses_of_one_band_and_valley_in_HSE06": {"electron": {"density_of_states": 1.8, "harmonic_mean": 1.8}, "hole": {"density_of_states": 2.5, "harmonic_mean": 1.7}}}, "notes_on_the_results": {"notes_with_values_in_HSE06_unless_they_name_another_method": ["In C_O–N_O(+3), C has left its site.", "This C_O–N_O(+2) lies 0.40 eV above the lowest that was found at that charge, which lies on site 3 of O's 4 kinds (2 Hf and 2 Zr at a mean 2.19 Å in the crystal) and site 4 of O's 4 kinds (2 Hf and 2 Zr at a mean 2.19 Å in the crystal). The level between the two charges' lowest states, which needs a change of site, is at 3.13 eV from the valence band's edge.", "In C_O–N_O(+2), C has left its site.", "C_O–N_O(+2) is never the lowest charge (a negative U), by at least 0.18 eV: +3 and +1 are equal at 2.94 eV from the valence band's edge, though their lowest states and its own aren't all on one kind of site."]}, "run_times": ["HSE06 relaxation and search for lower electronic states in our DFT code, 4 runs (144 atoms): 29 to 35 s each on one H100.", "HSE06 in our DFT code: both charges' relaxations, the points of both curves, and the searches for lower electronic states (144 atoms): 200 s on one H100.", "HSE06 relaxation of the perfect supercell, and band edges in the primitive cell, in our DFT code (144 atoms): 24 s on one H200.", "HSE06 electron–phonon couplings with the band edges in our DFT code (144 atoms): 143 s on one H100.", "DD-r²SCAN in our DFT code: both charges' relaxations, the points of both curves, and the searches for lower electronic states (144 atoms): 285 s on one H100.", "DD-r²SCAN relaxation of the perfect supercell, and band edges in the primitive cell, in our DFT code (144 atoms): 24 s on one H200.", "HISS in our DFT code: both charges' relaxations, the points of both curves, and the searches for lower electronic states (144 atoms): 266 s on one H100.", "HISS relaxation of the perfect supercell, and band edges in the primitive cell, in our DFT code (144 atoms): 34 s on one H200.", "r²SCAN in our DFT code: both charges' relaxations, the points of both curves, and the searches for lower electronic states (144 atoms): 1,241 s on 32 vCPUs (AMD EPYC 9755).", "r²SCAN relaxation of the perfect supercell, and band edges in the primitive cell, in our DFT code (144 atoms): 17 s on 32 vCPUs (AMD EPYC)."]}